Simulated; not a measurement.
{"formula": "LaNiC", "space_group": "P-1", "property": "optical response and colour of a metal", "method": {"name": "r²SCAN", "program": "dft", "known_error": "In our tests on 21 metals, its reflectance near 633 nm missed the measured one by 4 percentage points in the median, but by 19 to 28 in copper, TiN and AuAl₂, and in an earlier test by 38 in VN."}, "notes": ["The spectrum is that of independent particles, without local fields or spin–orbit coupling. The free electrons' damping isn't calculated, but taken as 0.1 eV. The transitions between bands are smeared by 0.1 eV, and their lifetimes, which would smooth peaks and dips, are left out.", "A reflectance is a flat surface's at normal incidence, and the colour is that of its mirror reflection in daylight. They and ε are means over polarisations. The film is free-standing and has that mean ε, and the sunlight is AM1.5G. The sphere is far smaller than the wavelength, and a value for a range is a mean over photon energy.", "r²SCAN misplaces the f levels of La, so the transitions from or to them are unreliable.", "The lowest plasmon is taken as the first energy at which ε₁ rises through zero with an ε₂ under 2, or under 5 if that zero is sharp. The strongest peak of energy loss can lie far higher. Over 8 eV ε₁ often grazes zero, so the plasmon can be many eV wide, and another zero could have counted. Its energy hasn't been tested against measurement."], "structure": {"cell": {"a": 4.02, "b": 4.371, "c": 6.335, "alpha": 95.36, "beta": 101.69, "gamma": 101.3}, "sites": [["La", "2i", 0.0515, 0.2713, 0.2555], ["Ni", "2i", 0.4759, 0.2856, 0.8523], ["C", "2i", 0.4944, 0.087, 0.5887]], "relaxed_in": "r²SCAN", "starting_structure": "a calculated one from the Alexandria database"}, "values": {"unscreened_plasma_energy_of_free_electrons_eV": 3.43, "least_unscreened_plasma_energy_over_polarisations_eV": 2.92, "polarisation_of_plasmon_and_onset": "in the direction in which the crystal conducts best", "lowest_plasmon_eV": 12.97, "interband_onset_eV": null, "reflectance_percent": {"450 nm": 41, "550 nm": 45, "633 nm": 46, "650 nm": 45}, "permittivity_at_633_nm": {"ε1": 5.1, "ε2": 15}, "interband_ε2": {"0.5 eV": 15, "0.75 eV": 10, "1 eV": 11, "1.25 eV": 16, "1.5 eV": 16, "2 eV": 15, "3 eV": 11, "5 eV": 5.6}, "colour_CIELAB": {"L*": 73, "a*": -1, "b*": 4, "C*": 4}, "sunlight_absorbed_by_an_opaque_piece_percent": 54, "daylight_through_a_10_nm_film_percent": 31, "width_of_hyperbolic_range_eV": 0.0, "absorption_of_a_small_sphere_in_water_um2_per_um3": {"400 to 700 nm": 16, "700 to 1350 nm": 6.2}, "mean_interband_ε2_from_800_to_2500_nm": 13}, "ground_state": {"method": "r²SCAN", "program": "dft", "energy_above_hull_meV_per_atom": 52, "magnetic_order": "none"}, "notes_on_the_results": {"notes": ["The free electrons' plasma energy is 3.43 eV (3.9 at 39° from c, 3.4 at 25° from b and 2.9 at 10° from a). The plasmon is given for light polarised in the direction in which the crystal conducts best. That polarisation's ε₁ first rises through zero at 0.88 eV, but with an ε₂ of 15 that is too damped to count as a plasmon. The lowest zero that is sharp, or has little loss, is the plasmon at 12.97 eV.", "Up to 8 eV, the mean ε₂ of the transitions between bands has a local peak of 16 at 1.4 eV. For light polarised in the direction in which the crystal conducts best, the ε₂ of the transitions between bands is already over 1 at 0.3 eV, the lowest energy that is looked at, so no onset is given. A clear window, in which it stays under 1 just above the plasmon, is looked for only where the plasmon lies under 5 eV.", "At 633 nm, by axis, ε is −1.4 + 17i nearly perpendicular to the ab plane, 7.1 + 13i at 31° from b and 9.7 + 15i at 43° from a. Depending on the polarisation, the reflectance runs from 40 to 52%, a contrast of 12 points.", "The absorption of a small sphere of it in water has no strong, clear peak between 0.5 and 5 eV, but rises to 73 μm² per μm³ by 5 eV. The sphere's plasmon needs ε₁ near −3.5 and a small ε₂.", "From 3.19 eV to 6.65 eV, ε₁ is negative for one polarisation and positive for another, and that is the widest of several such stretches. But to count as hyperbolic it has to be larger in size than ε₂ in both, and no such range is 0.05 eV wide. Within that stretch it comes nearest at 4.07 eV, where ε is −2.9 + 9.0i at 37° from b and 2.2 + 6.9i at 44° from c."]}, "run_times": {"this_property": ["r²SCAN single point with independent-particle optics (6 atoms, 594 k-points, 100 bands, k·p interpolation between the k-points): 24 s on 16 vCPUs (AMD EPYC)."]}}